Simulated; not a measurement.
{"material": "amorphous Ca₀.₇Hf₀.₃O₁.₃ on GaN", "family": "amorphous insulators on GaN and silicon carbide", "design": {"channel": "GaN", "host": "Ca", "guest": "Hf", "share": 0.3, "nitrogen": 0}, "what": "one cell of amorphous Ca₀.₇Hf₀.₃O₁.₃", "formula": "Ca33Hf14O61", "method": "Quenched from the melt with the learned potential PET-MAD, which also gave the vibrations, and relaxed with its cell in r²SCAN (our DFT code). The gap with vibrations is from one snapshot, so its difference from the gap at rest is noisy. A gap is at Γ. It passes over one filled level for every 20 anions, and up to as many empty ones that are spread over fewer than ten atoms. The optical permittivity is from r²SCAN in VASP.", "check_against_measurements": {"summary": "Barriers for holes were compared with 18 photoemission values from three groups, mostly of simple oxides on GaN. A change of insulator within one group's values was 0.63 eV off, against 1.03 eV for predicting no change, but among the metal oxides alone it was hardly better than predicting no change. Barriers for electrons failed the same check (1.6 eV off, no better than no change), and oxynitrides, the interface's own dipole and the other properties are unchecked.", "properties": {"barrier for holes": {"bar": "missed, with an error in a change of 0.63 eV, where 0.5 was allowed and predicting no change gives 1.03", "least_change_taken_as_resolved": "0.65 eV"}}, "failed": {"barrier for electrons": "an error in a change of 1.63 eV, against a bar of 0.50 and 1.60 for predicting no change"}}, "known_limit": "Against 12 measured cases on GaN and SiC, ten of this method's conduction edges were within about 0.8 eV, as often high as low. MgO's was about 3 eV too low, and that of an oxide of Al and Ti 1.5 eV too high. So a change in the barrier for electrons between insulators was no better than predicting none.", "caveats": ["By our own rule, a cell is partly crystallised if its cations' strongest Bragg peak is over half a perfect crystal's. Glassy ones have 0.15 to 0.4 of it, and some lie between.", "The hybrid's gaps of these glasses can miss those of real films by about 2 eV either way. Silica's is 9.9 eV against a measured 8.9 (Afanas'ev and Stesmans, 2000), and MgO's barriers on GaN are 2.3 eV for holes and 0.1 for electrons, against a measured 1.2 and 2.8 (Supardan and colleagues, 2019)."], "quench_ps": 13.8, "partly_crystallised": false, "density_g_cm3": 4.69, "optical_permittivity_zz": 3.285, "gap_ev": {"r2scan": 3.612, "hse06": 4.553, "dielectric_dependent_pbe0": 5.748, "dielectric_dependent_pbe0_with_vibrations": 5.513}, "cations": {"Ca": {"anions_around": 5.545, "median_bond_angstrom": 2.359}, "Hf": {"anions_around": 5.571, "median_bond_angstrom": 2.077}}, "largest_force_left_ev_angstrom": 0.047, "structure_from_learned_potential": {"lattice_angstrom": [[11.923, 0.0, 0.0], [0.0, 11.923, 0.0], [0.0, 0.0, 11.923]], "sites_fractional": [["Ca", 0.783, 0.5131, 0.4823], ["Ca", 0.5673, 0.4599, 0.8948], ["Ca", 0.6761, 0.5332, 0.1615], ["O", 0.5441, 0.8688, 0.9618], ["Ca", 0.5466, 0.0147, 0.105], ["O", 0.4137, 0.9087, 0.1872], ["Ca", 0.0192, 0.2893, 0.4436], ["Hf", 0.5223, 0.936, 0.7861], ["O", 0.4238, 0.0623, 0.8524], ["O", 0.5598, 0.6405, 0.863], ["O", 0.9182, 0.9268, 0.1654], ["Ca", 0.3228, 0.4964, 0.0095], ["O", 0.4892, 0.2349, 0.6986], ["O", 0.0375, 0.3972, 0.2127], ["O", 0.4988, 0.3739, 0.2899], ["O", 0.2014, 0.8538, 0.2441], ["Hf", 0.8749, 0.3685, 0.2179], ["Hf", 0.5434, 0.6567, 0.4404], ["Ca", 0.3479, 0.1166, 0.6323], ["Ca", 0.3743, 0.7862, 0.0416], ["Ca", 0.6467, 0.2636, 0.3414], ["Ca", 0.8962, 0.7534, 0.0689], ["O", 0.0335, 0.1308, 0.5476], ["O", 0.8678, 0.2361, 0.3197], ["Hf", 0.5333, 0.1961, 0.8553], ["O", 0.416, 0.3138, 0.9203], ["O", 0.638, 0.0676, 0.7976], ["Ca", 0.9454, 0.8224, 0.8035], ["Ca", 0.3602, 0.2896, 0.3886], ["O", 0.3552, 0.381, 0.5521], ["O", 0.8076, 0.4904, 0.2988], ["O", 0.2292, 0.9543, 0.6293], ["O", 0.3241, 0.639, 0.1562], ["O", 0.9468, 0.3248, 0.8085], ["O", 0.3457, 0.9974, 0.453], ["Hf", 0.8983, 0.0323, 0.5515], ["O", 0.6302, 0.0848, 0.2552], ["Ca", 0.2961, 0.5695, 0.546], ["O", 0.6969, 0.6875, 0.5113], ["Ca", 0.6459, 0.1325, 0.6095], ["Ca", 0.0195, 0.0476, 0.0376], ["O", 0.5154, 0.2099, 0.4738], ["O", 0.3462, 0.1454, 0.1461], ["O", 0.0144, 0.715, 0.2146], ["O", 0.744, 0.6423, 0.0168], ["Ca", 0.1653, 0.056, 0.4297], ["Ca", 0.8192, 0.0368, 0.8464], ["O", 0.6501, 0.8152, 0.7551], ["O", 0.7017, 0.3226, 0.1641], ["O", 0.4968, 0.8235, 0.432], ["O", 0.5889, 0.4992, 0.5026], ["Ca", 0.1743, 0.2576, 0.197], ["Hf", 0.8281, 0.3436, 0.689], ["O", 0.1209, 0.2022, 0.0221], ["O", 0.8406, 0.1408, 0.6729], ["O", 0.6905, 0.3141, 0.5882], ["O", 0.9786, 0.6631, 0.9096], ["O", 0.0037, 0.9268, 0.4245], ["O", 0.1384, 0.5049, 0.9792], ["O", 0.9141, 0.3941, 0.5605], ["Hf", 0.4256, 0.5197, 0.2366], ["Ca", 0.2113, 0.9127, 0.8153], ["Hf", 0.0384, 0.8729, 0.2668], ["O", 0.8437, 0.1316, 0.0167], ["Ca", 0.6949, 0.8592, 0.5718], ["Ca", 0.4716, 0.2921, 0.12], ["Ca", 0.6259, 0.6089, 0.6804], ["O", 0.7515, 0.0242, 0.4707], ["O", 0.3852, 0.8442, 0.7466], ["O", 0.4519, 0.6817, 0.5932], ["O", 0.7732, 0.4989, 0.7345], ["O", 0.6805, 0.306, 0.8639], ["O", 0.4933, 0.4661, 0.7216], ["Ca", 0.8546, 0.5251, 0.9015], ["Ca", 0.0499, 0.1643, 0.7426], ["Ca", 0.3955, 0.656, 0.7712], ["Hf", 0.3693, 0.8603, 0.5639], ["O", 0.3815, 0.5869, 0.3856], ["O", 0.5895, 0.1757, 0.0188], ["O", 0.0178, 0.9989, 0.8468], ["Hf", 0.2683, 0.9958, 0.1649], ["O", 0.2984, 0.4108, 0.1805], ["O", 0.232, 0.5393, 0.7383], ["O", 0.5627, 0.6272, 0.2735], ["O", 0.8053, 0.8562, 0.9292], ["O", 0.2515, 0.7585, 0.4976], ["Ca", 0.0346, 0.3494, 0.973], ["Ca", 0.3443, 0.7698, 0.3129], ["Ca", 0.5198, 0.0142, 0.3926], ["Ca", 0.2789, 0.1577, 0.9407], ["O", 0.2406, 0.9574, 0.0087], ["O", 0.1135, 0.7607, 0.7487], ["O", 0.5067, 0.4862, 0.0778], ["O", 0.1138, 0.0457, 0.2258], ["O", 0.2307, 0.2002, 0.7588], ["O", 0.5187, 0.9721, 0.6175], ["Ca", 0.8115, 0.0587, 0.2681], ["Ca", 0.3177, 0.3649, 0.7434], ["O", 0.8884, 0.8933, 0.6375], ["O", 0.8595, 0.3908, 0.0408], ["Ca", 0.0968, 0.8299, 0.5737], ["Hf", 0.6644, 0.7617, 0.9194], ["Ca", 0.1311, 0.5647, 0.1737], ["Hf", 0.5233, 0.3659, 0.5841], ["Hf", 0.7428, 0.2577, 0.0151], ["Hf", 0.1404, 0.6254, 0.8524], ["O", 0.1864, 0.2341, 0.3832], ["O", 0.2769, 0.6878, 0.9186]]}, "structure_after_r2scan": {"lattice_angstrom": [[11.989, 0.088, 0.236], [0.088, 11.689, -0.21], [0.236, -0.21, 12.129]], "sites_fractional": [["Ca", 0.7694, 0.486, 0.4828], ["Ca", 0.5844, 0.4715, 0.8885], ["Ca", 0.6847, 0.5382, 0.153], ["O", 0.553, 0.8867, 0.9563], ["Ca", 0.538, 0.016, 0.1146], ["O", 0.4003, 0.8957, 0.1663], ["Ca", 0.0308, 0.2886, 0.4695], ["Hf", 0.5258, 0.9345, 0.7837], ["O", 0.4245, 0.0655, 0.8446], ["O", 0.5253, 0.656, 0.9003], ["O", 0.9002, 0.9341, 0.1754], ["Ca", 0.3364, 0.4949, 0.0002], ["O", 0.4923, 0.238, 0.7046], ["O", 0.029, 0.404, 0.1848], ["O", 0.4776, 0.3563, 0.2815], ["O", 0.2028, 0.8974, 0.2925], ["Hf", 0.8776, 0.3454, 0.2268], ["Hf", 0.5403, 0.6533, 0.4334], ["Ca", 0.3494, 0.1094, 0.6553], ["Ca", 0.394, 0.7724, 0.0215], ["Ca", 0.6312, 0.2714, 0.3274], ["Ca", 0.894, 0.7688, 0.0658], ["O", 0.0455, 0.1266, 0.562], ["O", 0.9037, 0.2371, 0.3454], ["Hf", 0.537, 0.1983, 0.8572], ["O", 0.4132, 0.3141, 0.921], ["O", 0.6408, 0.0652, 0.7901], ["Ca", 0.9442, 0.8134, 0.798], ["Ca", 0.3637, 0.2613, 0.4025], ["O", 0.3536, 0.373, 0.5583], ["O", 0.7722, 0.4513, 0.3014], ["O", 0.2316, 0.9487, 0.6342], ["O", 0.3325, 0.6382, 0.1484], ["O", 0.9416, 0.3563, 0.8212], ["O", 0.3598, 0.0236, 0.4768], ["Hf", 0.9035, 0.0391, 0.5486], ["O", 0.6132, 0.0786, 0.267], ["Ca", 0.2973, 0.5685, 0.5449], ["O", 0.6928, 0.6798, 0.5054], ["Ca", 0.6546, 0.1439, 0.6137], ["Ca", 0.0159, 0.0475, 0.0238], ["O", 0.5353, 0.2185, 0.4799], ["O", 0.3364, 0.1388, 0.1387], ["O", 0.0356, 0.7361, 0.1947], ["O", 0.7414, 0.6526, 0.0168], ["Ca", 0.1802, 0.0468, 0.4376], ["Ca", 0.8208, 0.0302, 0.8246], ["O", 0.65, 0.7966, 0.7525], ["O", 0.7633, 0.2291, 0.1762], ["O", 0.4873, 0.8211, 0.4235], ["O", 0.5773, 0.4917, 0.4921], ["Ca", 0.1684, 0.2599, 0.1953], ["Hf", 0.8249, 0.3523, 0.7049], ["O", 0.1144, 0.2061, 0.0188], ["O", 0.8446, 0.1618, 0.6734], ["O", 0.6914, 0.3364, 0.6034], ["O", 0.9823, 0.6669, 0.9147], ["O", 0.9954, 0.9354, 0.4256], ["O", 0.1521, 0.5014, 0.9689], ["O", 0.9123, 0.4068, 0.5778], ["Hf", 0.4248, 0.5145, 0.2309], ["Ca", 0.2073, 0.8959, 0.8176], ["Hf", 0.0345, 0.8935, 0.2637], ["O", 0.863, 0.1463, 0.9641], ["Ca", 0.7062, 0.8558, 0.5744], ["Ca", 0.4504, 0.2869, 0.1101], ["Ca", 0.6235, 0.6114, 0.6723], ["O", 0.754, 0.0284, 0.4775], ["O", 0.3893, 0.846, 0.7434], ["O", 0.4505, 0.6825, 0.5886], ["O", 0.7515, 0.5104, 0.7664], ["O", 0.6825, 0.3006, 0.8621], ["O", 0.4923, 0.4779, 0.7262], ["Ca", 0.859, 0.527, 0.9098], ["Ca", 0.0476, 0.1652, 0.7541], ["Ca", 0.3942, 0.6549, 0.7682], ["Hf", 0.3729, 0.8575, 0.566], ["O", 0.3801, 0.5845, 0.38], ["O", 0.5902, 0.1768, 0.0205], ["O", 0.0232, 0.9871, 0.8381], ["Hf", 0.2602, 0.9912, 0.1536], ["O", 0.2948, 0.4138, 0.1621], ["O", 0.24, 0.5387, 0.7335], ["O", 0.5625, 0.6206, 0.2692], ["O", 0.8031, 0.859, 0.9228], ["O", 0.2564, 0.7595, 0.497], ["Ca", 0.0286, 0.3582, 0.9855], ["Ca", 0.341, 0.773, 0.3057], ["Ca", 0.5364, 0.0137, 0.4186], ["Ca", 0.2736, 0.1554, 0.9381], ["O", 0.2314, 0.9579, 0.9994], ["O", 0.1073, 0.7462, 0.7345], ["O", 0.5234, 0.4702, 0.0812], ["O", 0.0962, 0.0426, 0.194], ["O", 0.2249, 0.2035, 0.7667], ["O", 0.5341, 0.9623, 0.6168], ["Ca", 0.8002, 0.0684, 0.279], ["Ca", 0.3177, 0.3649, 0.7493], ["O", 0.8826, 0.9089, 0.6442], ["O", 0.8263, 0.4012, 0.0559], ["Ca", 0.1017, 0.8322, 0.5739], ["Hf", 0.6635, 0.7637, 0.9164], ["Ca", 0.1385, 0.568, 0.1554], ["Hf", 0.5206, 0.3667, 0.5875], ["Hf", 0.748, 0.2507, 0.0111], ["Hf", 0.1404, 0.6219, 0.8479], ["O", 0.1869, 0.2278, 0.3766], ["O", 0.2636, 0.7066, 0.9074]]}, "run_times": ["r²SCAN and HSE06 on the channel's crystal in our DFT code (4 atoms): 11 s on 16 vCPUs (Intel Xeon).", "melt, quench and vibrations of the glass with PET-MAD, 6 runs (108 atoms): 1,125 to 1,952 s each on 4 vCPUs (AMD EPYC, Intel Xeon).", "r²SCAN relaxation of the glass in our DFT code, 6 runs (108 atoms): 258 to 905 s each on 16 vCPUs (Intel Xeon).", "levels of the glass in our DFT code, once with HSE06 and twice with dielectric-dependent PBE0, 6 runs (108 atoms): 561 to 1,091 s each on 16 vCPUs (Intel Xeon).", "melt and quench of the insulator on the channel with PET-MAD, 10 runs (292 atoms): 621 to 1,936 s each on 16 vCPUs (AMD EPYC, Intel Xeon).", "r²SCAN relaxation of the stack in our DFT code, 10 runs (382 atoms): 521 to 1,952 s each on 16 vCPUs (Intel Xeon)."]}